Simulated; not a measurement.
{"step": "H2O* → OH* + H*", "covered_by": "(EtCp)*, 3 in the cell, or 1.6 a nm²", "abbreviations": {"EtCp": "ethylcyclopentadienyl, C7H9"}, "face": "Ir(211)", "about": "Part of a network of reactions for the thermal atomic layer deposition of Ir on itself. The slab was cut from the crystal at rev-vdW-DF2's lattice (a = 3.859 Å), and is 8.5 Å thick, with its lowest 50% of atoms held. It has (111) terraces three atoms wide, between (100) steps. In rev-vdW-DF2's tests of this slab with Cl, CO and an adatom, a finer k-mesh than the energies' moved an energy of adsorption by up to 0.008 eV (0.4%), a wider cell (where the site was the same) by 0.009 eV (0.5%), and more held layers by 0.02 eV (1.2%), where the percentages are of those energies' mean size.", "method": "Plane-wave PAW DFT in our DFT code. rev-vdW-DF2 made the structures and vibrations, from starts that learned potentials proposed, and r²SCAN+rVV10, optB88-vdW and RPBE are single points on those structures. optB88-vdW is close kin to rev-vdW-DF2, so their agreement shows little. RPBE has no dispersion, so it binds large fragments too weakly, to the slab and to each other. A star marks what is adsorbed. Energies are electronic, with no zero-point energy unless they say so. PET-MAD ran with D3 dispersion. The slab is Ir120, with its lowest 60 atoms held, in a cell of 1.82 nm² by 25 Å, with a dipole correction. Its k-mesh is 2×2 shifted for structures and 2×2 shifted for energies, which are extrapolated from a Gaussian smearing of 0.2 eV. Each energy had a search for lower electronic states. rev-vdW-DF2's also tested for a magnet, and the other methods have spin only where it found one. In a bond or a structure the slab's atoms are marked (s) and the layer's (l), and z is from the slab's highest atom under the layer alone. Atoms count as bonded within 1.22 times the sum of their covalent radii plus 0.1 Å, and hollows of different stacking aren't told apart. Wavenumbers are with the slab held still, so by the reduced mass the stretch of a bond to one of its atoms is too low, by up to about half where that atom is much the lighter. The layer is held still too, so the stretch of a heavy atom's bond to one of its light atoms can be several times too low. The layer's copies are spectators, and whatever the equation names is added to them. Every structure has that same count, which stay whole on the slab but are arranged anew, and its energy is taken against the layer alone, as its own search arranged it, which needn't be the lowest way. What is added can squeeze the spectators into the rest of a small cell, which can cost more than on a wide face at this coverage. Only a metal atom that is added, bare or in a complex, may bond to spectators, and not if one of its ligands is their like. Any other bond to one counts as another species, and so as another step. Whether such a layer would form, or last at a process's temperature, isn't tested here. Each reactant and product is at its lowest found, in a cell of its own with the whole layer.", "the_layer_alone_in_rev-vdW-DF2": {"copies_by_their_bonds": {"C to 1 Ir (×5)": 2, "C to 1 Ir (×4)": 1}}, "search": "The learned potential PET-MAD began 18 scans and 40 guesses with the bonds half made, tried tops in 64 further arrangements of the spectators, and refined the lowest. DFT tried 3 of its lowest paths, and a lower one may exist. Moves between sites, of the spectators too, are taken to be faster than the step.", "known_errors": ["Against 15 barriers of small molecules on Ru, Rh, Ir and NiAl, derived from measurements (three are those of functionals that match molecular beams, one of them RPBE), the mean absolute error was 0.41 eV (46% of the mean size) in rev-vdW-DF2, 0.50 (55%) in r²SCAN+rVV10, 0.35 (39%) in optB88-vdW and 0.16 (18%) in RPBE. On average rev-vdW-DF2 put the 7 from the gas 0.56 eV (77%) too low, the 5 splittings on the surface 0.29 eV (31%) too low and the 3 recombinations 0.28 eV (22%) too high. In rev-vdW-DF2, 29 differences between them of over 0.2 eV (0.87 on average) were 58% off, and 86% had the right sign. So rev-vdW-DF2 missed our pass mark (0.2 eV and 25%, with differences under 50% off and 85% right in sign). RPBE met it. Trends between faces are barely tested. No measured case had a halogen, a precursor or a large ligand, or was on Mo or a silicide.", "That check is of clean faces. Among spectators only two values were checked, water's binding among O on Ru and CO's barrier to burning among O on Rh (with 0.44 of a layer, against the measured 0.5), and the mean absolute error was 0.18 eV (20% of the mean size) in rev-vdW-DF2, 0.33 (37%) in r²SCAN+rVV10, 0.18 (21%) in optB88-vdW and 0.27 (30%) in RPBE. These are too few for a pass.", "A lower arrangement may exist. A fragment that is no step's reactant has seldom had such a start.", "Of 161 random states and tops on covered faces, a search twice as long from another seed found one lower by over 0.1 eV for 29 (18%), by 1.12 eV at most, and only a higher one for 25. It found one for 1 of the 2 that had none.", "In 14 random cases with no spin in the narrower cells, VASP's r²SCAN+rVV10 gave the saddles' heights over their two ends within 0.008 eV of this program's on average (1.0% of their mean size), and 0.04 eV at worst."], "outcome": "The top is a saddle that was converged on DFT's forces, with a negative curvature along its mode. DFT relaxations from its two sides gave the structures before and after it. Those could stop at 0.05 eV/Å, so either may be a shelf and no true minimum.", "top_above_the_reactants_eV": {"covered": {"rev-vdW-DF2": 0.51, "r²SCAN+rVV10": 0.57, "optB88-vdW": 0.51, "RPBE": 0.49, "range": "0.08 eV, 15% of their mean size (0.06 eV without RPBE)"}, "clean": {"rev-vdW-DF2": 0.62, "r²SCAN+rVV10": 0.68, "optB88-vdW": 0.63, "RPBE": 0.64}}, "top_above_the_free_molecule_eV": {"covered": {"rev-vdW-DF2": -0.13, "r²SCAN+rVV10": -0.23, "optB88-vdW": -0.12, "RPBE": 0.34, "range": "0.57 eV, 278% of their mean size (0.11 eV without RPBE)", "signs": "differ, but only by RPBE's"}, "clean": {"rev-vdW-DF2": -0.11, "r²SCAN+rVV10": -0.21, "optB88-vdW": -0.07, "RPBE": 0.36}}, "top_above_the_products_eV": {"covered": {"rev-vdW-DF2": 1.25, "r²SCAN+rVV10": 1.44, "optB88-vdW": 1.24, "RPBE": 1.17, "range": "0.27 eV, 21% of their mean size (0.20 eV without RPBE)"}, "clean": {"rev-vdW-DF2": 1.34, "r²SCAN+rVV10": 1.53, "optB88-vdW": 1.35, "RPBE": 1.3}}, "reaction_energy_eV": {"covered": {"rev-vdW-DF2": -0.75, "r²SCAN+rVV10": -0.87, "optB88-vdW": -0.73, "RPBE": -0.68, "range": "0.19 eV, 25% of their mean size (0.14 eV without RPBE)", "signs": "agree"}, "clean": {"rev-vdW-DF2": -0.73, "r²SCAN+rVV10": -0.84, "optB88-vdW": -0.72, "RPBE": -0.65}}, "rise_of_the_top_from_the_clean_face_eV": {"rev-vdW-DF2": -0.02, "r²SCAN+rVV10": -0.01, "optB88-vdW": -0.04, "RPBE": -0.02, "range": "0.03 eV, of values near zero (0.03 eV without RPBE)", "signs": "too near zero to tell"}, "rates": {"about": "By transition-state theory, at kT/h over the highest in free energy of the top and the two sides, with no tunnelling, diffusion or count of equivalent paths. Where two fragments meet, a constant is per site, and is to be multiplied by both coverages. The adsorbate's atoms vibrate harmonically on a rigid slab, with imaginary modes and those under 50 cm⁻¹ raised to that, which understates the entropy of what is loosely bound. They leave out the layer's own vibrations and the entropy of its arrangements.", "°C": [200, 300, 400], "forward": {"rev-vdW-DF2_zero_point_change_to_the_top_eV": -0.18, "rev-vdW-DF2_prefactor_over_the_top_at_300_°C_per_s": "3.6e+12", "log10_rate_constant_per_s": {"rev-vdW-DF2": [9.0, 9.7, 10.1], "r²SCAN+rVV10": [8.4, 9.2, 9.7], "optB88-vdW": [9.0, 9.6, 10.1], "RPBE": [9.2, 9.8, 10.2], "range": [0.8, 0.6, 0.5], "range_without_RPBE": [0.6, 0.5, 0.4]}}, "backward": {"rev-vdW-DF2_zero_point_change_to_the_top_eV": -0.07, "rev-vdW-DF2_prefactor_over_the_top_at_300_°C_per_s": "2.3e+13", "log10_rate_constant_per_s": {"rev-vdW-DF2": [0.7, 3.0, 4.6], "r²SCAN+rVV10": [-1.2, 1.4, 3.2], "optB88-vdW": [0.8, 3.1, 4.7], "RPBE": [1.6, 3.7, 5.2], "range": [2.8, 2.3, 2.0], "range_without_RPBE": [2.0, 1.7, 1.5]}}, "from_the_gas": {"about": "Of an ideal gas that is trapped at every collision, and then either leaves or takes this step, on 15 sites a nm². It assumes a free way to where the path begins, which may be a ready hole in the layer, so the real chance may be orders of magnitude lower.", "collisions_per_site_and_s_at_10_Pa": [19000.0, 17000.0, 16000.0], "log10_chance_per_collision_if_the_way_in_is_free": {"rev-vdW-DF2": [-0.4, -0.6, -0.8], "r²SCAN+rVV10": [-0.1, -0.2, -0.3], "optB88-vdW": [-0.5, -0.7, -0.9], "RPBE": [-5.1, -4.6, -4.2], "range": [5.0, 4.4, 3.9], "range_without_RPBE": [0.4, 0.5, 0.6]}}}, "in_rev-vdW-DF2": {"apart": {"H2O*": "O to 1 Ir", "H*": "H to 2 Ir", "OH*": "O to 2 Ir"}, "along_the_path": {"before": {"eV_against_the_top_on_the_structures_mesh": -0.5, "parting_O1–H3_Å": 0.98, "bonded": "O to 1 Ir"}, "top": {"eV_against_the_top_on_the_structures_mesh": 0.0, "parting_O1–H3_Å": 1.37, "bonded": "O to 1 Ir; H to 1 Ir"}, "after": {"eV_against_the_top_on_the_structures_mesh": -0.88, "parting_O1–H3_Å": 3.13, "bonded": "O to 1 Ir; H to 1 Ir"}}, "at_the_top": {"bonds_to_the_slab_Å": {"O1–Ir(s)": [2.13], "H3–Ir(s)": [1.8]}, "own_bonds_Å": {"O1–H2": 0.98}, "bader_charge_e": -0.2, "bader_charges_e": {"O1": -0.98, "H2": 0.54, "H3": 0.24}, "work_function_eV": {"the_layer_alone": 4.12, "with_it": 4.15}, "wavenumbers_cm-1": "1115i 51 196 401 418 751 902 1048 3596", "to_the_nearest_spectators_Å": ["O1–H(l) 2.68", "O1–H(l) 3.07", "H2–H(l) 4.01"], "structure_Å": "O1 0.00 0.00 1.96; H2 0.97 0.06 2.06; H3 -0.33 1.20 1.39; Ir(s) -0.31 -0.56 -0.07; Ir(s) -0.91 2.06 -0.08; H(l) -2.52 -0.54 2.68; H(l) -1.22 -2.80 2.21; H(l) 4.28 2.31 2.10"}}, "notes": ["Some of the clean face's values are from a cell of another width."], "doubts": ["The barrier to getting through the layer from the gas has no estimate here, and may be what limits this step."], "run_times": ["a search for a fragment's layers with the learned potential PET-MAD (280 atoms): 9,107 s on 16 vCPUs (Intel Xeon).", "anneals by molecular dynamics, and relaxations with a learned potential, and not DFT (168 atoms): 125 s on one shared H100.", "relaxations with a learned potential, and not DFT (168 atoms): 2 s on one shared H100.", "rev-vdW-DF2 relaxation of a slab in our DFT code, 4 runs (168 atoms): 484 to 1,137 s each on 16 vCPUs (AMD EPYC).", "rev-vdW-DF2 single point on a slab in our DFT code, with a search for lower electronic states, 4 runs (168 to 171 atoms): 85 to 801 s each on 16 vCPUs (AMD EPYC, Intel Xeon).", "a search for a fragment's poses with the learned potential PET-MAD (123 atoms): 286 s on 16 vCPUs (AMD EPYC).", "a search for a step's saddles with the learned potential PET-MAD, 2 runs (123 to 171 atoms): 1,108 to 1,756 s each on 16 vCPUs (AMD EPYC).", "a search for a fragment's poses among spectators with the learned potential PET-MAD (171 atoms): 884 s on 16 vCPUs (AMD EPYC).", "rev-vdW-DF2 search for a saddle and its ends in our DFT code, with the learned potential PET-MAD choosing the steps (171 atoms): 3,509 s on 16 vCPUs (AMD EPYC).", "r²SCAN+rVV10 single point on a slab in our DFT code, with a search for lower electronic states, 2 runs (168 to 171 atoms): 314 to 577 s each on 16 vCPUs (AMD EPYC, Intel Xeon).", "optB88-vdW single point on a slab in our DFT code, with a search for lower electronic states, 2 runs (168 to 171 atoms): 104 to 319 s each on 16 vCPUs (AMD EPYC, Intel Xeon).", "RPBE single point on a slab in our DFT code, with a search for lower electronic states, 2 runs (168 to 171 atoms): 56 to 91 s each on 16 vCPUs (AMD EPYC, Intel Xeon).", "rev-vdW-DF2 force constants of an adsorbate by finite differences in our DFT code (171 atoms): 2,495 s on 16 vCPUs (Intel Xeon)."]}